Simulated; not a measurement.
{"formula": "YSc5Au6", "space_group": "Immm", "property": "relaxed structure and formation energy", "method": {"name": "r²SCAN", "program": "our DFT code", "known_error": "On alloys and other crystals with few anions or none in our tests, it missed measured formation enthalpies by 0.05 eV per atom and volumes by 1.5% on average. Its competing phases and elements may have used any of our builds. Put on one zero, their energies agreed within 0.13 meV per atom in nine of ten, but about one magnetic run in fifty ended in another state."}, "notes": ["A learned potential took the relaxation's first steps, and DFT finished it. No distortion of lower symmetry was looked for, except any that an order of spins or orbitals brings, so the crystal may be unstable against one.", "The values with spin–orbit coupling rest on a further run, with no atom moved. All the others leave it out. In our tests on six compounds, our DFT code and VASP differed by 0.01 eV per atom on average in the coupling's effect on the formation energy.", "The hull is built from a list of measured and predicted phases of these elements, in the same method. Most of those were relaxed by a learned potential and then loosely by DFT, which in a few left the potential's cell as it was.", "In our tests the cohesive energies of 22 transition metals missed by 0.4 eV per atom on average, and a compound carries its elements' errors in proportion.", "The states at the Fermi level are averaged over about 0.1 eV.", "A label such as Sc1 counts that element's sites, in the structure's order.", "The formation energy is relative to hcp Y (ferromagnetic in r²SCAN, unlike the real metal; the moments lower that metal by about 40 meV per Y atom), hcp Sc (ferromagnetic in r²SCAN, unlike the real metal; the moments lower that metal by about 40 meV per Sc atom) and fcc Au.", "Our list of phases has no other structure of this formula, so none was compared."], "values": {"formation_energy_eV_per_atom": -0.857, "energy_above_hull_meV_per_atom": 19, "cohesive_energy_eV_per_atom": 4.59, "band_gap_eV": 0.0, "states_at_fermi_level_per_eV_per_atom": 0.63, "unenhanced_sommerfeld_coefficient_mJ_per_K2_per_mol_of_atoms": 1.5, "density_g_per_cm3": 10.36, "volume_Å3_per_atom": 19.97, "magnetic_order": "none", "formation_energy_with_spin_orbit_eV_per_atom": -0.89, "band_gap_with_spin_orbit_eV": 0.0, "states_at_fermi_level_with_spin_orbit_per_eV_per_atom": 0.65, "dimensions_of_bonding": 3, "is_polar": false, "nearest_neighbours_Å": {"Sc–Au": 2.87, "Y–Au": 3.05}, "neighbours": {"Y": "8 Au (4 at 3.05 and 4 at 3.08 Å) and 6 Sc (4 at 3.38 and 2 at 3.44 Å)", "Sc1": "8 Au (4 at 2.87 and 4 at 2.98 Å), 4 Sc at 3.43 Å and 2 Y at 3.44 Å", "Sc2": "8 Au (2 at 2.90, 4 at 2.91 and 2 at 2.92 Å) and 6 Sc (2 at 3.41, 2 at 3.43 and 2 at 3.45 Å)", "Sc3": "8 Au (2 at 2.87 and 6 at 3.02 Å), 2 Y at 3.38 Å and 4 Sc (2 at 3.41 and 2 at 3.45 Å)", "Au1": "6 Sc (2 at 2.87, 2 at 2.90 and 2 at 3.02 Å), 2 Y at 3.05 Å and 5 Au (1 at 3.13 and 4 at 3.47 Å)", "Au2": "7 Sc at 2.87 to 3.02 Å, 1 Y at 3.08 Å and 5 Au (1 at 3.26, 2 at 3.29 and 2 at 3.47 Å)"}, "lowest_mixture_of_other_formulas": [{"formula": "ScAu", "space_group": "Cmcm", "share_of_atoms": 0.833, "formation_energy_eV_per_atom": -0.86, "structure_is_by_analogy": true}, {"formula": "YAu", "space_group": "Cmcm", "share_of_atoms": 0.167, "formation_energy_eV_per_atom": -0.957, "structure_is_from": "the Materials Project"}], "energy_above_that_mixture_meV_per_atom": 19}, "structure": {"cell": {"a": 4.819, "b": 6.889, "c": 14.44}, "sites": [["Y", "2a", 0, 0, 0], ["Sc", "2d", 0.5, 0, 0.5], ["Sc", "4i", 0, 0, 0.3307], ["Sc", "4j", 0.5, 0, 0.1638], ["Au", "4h", 0, 0.2275, 0.5], ["Au", "8l", 0, 0.2637, 0.1725]], "relaxed_in": "r²SCAN", "before_relaxation": {"source": "a calculated one from the Alexandria database", "space_group": "Immm", "cell": {"a": 4.868, "b": 6.871, "c": 14.621}, "sites": [["Y", "2a", 0, 0, 0], ["Sc", "2d", 0.5, 0, 0.5], ["Sc", "4i", 0, 0, 0.3319], ["Sc", "4j", 0.5, 0, 0.1652], ["Au", "4h", 0, 0.2323, 0.5], ["Au", "8l", 0, 0.259, 0.1722]]}}, "notes_on_the_results": {"notes": ["The ScAu in the mixture lies 5 meV per atom below a measured form, which is in space group Pm-3m (COD 1510291).", "No lower state came from starting with parallel or opposed spins."]}, "run_times": {"relaxation_and_ground_state": ["The learned potential PET-MAD, first guess at the structure, which DFT may not use (12 atoms): 13 s on 4 vCPUs (AMD EPYC).", "Our DFT code, r²SCAN single point, 10 runs (12 atoms): from 9 s (135 k-points, light settings) to 34 s (135 k-points, spin-polarised, light settings) on 4 vCPUs (AMD EPYC), summing to 4.0 min.", "Our DFT code, r²SCAN single point (12 atoms, 432 k-points): 12 s on 16 vCPUs (AMD EPYC).", "Our DFT code, r²SCAN relaxation, 2 runs (12 atoms): 12 s (160 k-points, 5 steps) and 25 s (432 k-points, 4 steps) on 16 vCPUs (AMD EPYC).", "Our DFT code, r²SCAN single point with band energies (12 atoms, 192 k-points, bands at 175 k-points): 17 s on 16 vCPUs (AMD EPYC).", "Our DFT code, r²SCAN single point with density of states (12 atoms, 72 k-points, 576-point k-mesh for the density of states): 11 s on 16 vCPUs (AMD EPYC).", "Our DFT code, r²SCAN+SOC single point with density of states (12 atoms, 72 k-points, 576-point k-mesh for the density of states): 33 s on 16 vCPUs (AMD EPYC).", "Together these used 46 vCPU-minutes."]}}